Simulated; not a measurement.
{"formula": "K3LiCe2S6", "space_group": "C2/m", "property": "spin–orbit splittings at the band edges", "method": {"name": "r²SCAN with spin–orbit coupling", "program": "dft", "known_error": "In our tests on 11 semiconductors with no atom heavier than tellurium, r²SCAN's split-off energies were typically 5% under the measured ones (in Carrier and Wei, arXiv:cond-mat/0403409), while its gaps are usually too narrow, and its spin splittings have had only one test against measurement (Sakano et al., arXiv:1205.3005)."}, "notes": ["The bands, and so the gap, were made self-consistent with spin–orbit coupling, with no atom moved.", "The crystal has an inversion, which with time reversal keeps every level twofold, so no band's spins are split.", "Coordinates of k are in the reciprocal axes of the conventional cell.", "The remaining notes are on the crystal's structure and ground state.", "r²SCAN leaves the 4f electron of trivalent Ce at the Fermi level, which can make an insulator a metal. A partly filled 4f shell has several states in r²SCAN, and a calculation can end in one that is up to 0.1 eV per atom above the lowest.", "The gap in r²SCAN+rVV10 is typically 20 to 30% too narrow, by our tests."], "caution": "The crystal's structure or ground state is in some doubt; see the notes after the results.", "structure": {"cell": {"a": 7.047, "b": 12.214, "c": 7.568, "beta": 107.9}, "sites": [["K", "2a", 0, 0, 0], ["K", "4g", 0, 0.3404, 0], ["Li", "2d", 0, 0.5, 0.5], ["Ce", "4h", 0, 0.1672, 0.5], ["S", "4i", 0.2226, 0, 0.7006], ["S", "8j", 0.2414, 0.3266, 0.7047]], "relaxed_in": "r²SCAN+rVV10", "starting_structure": "a calculated one from the Alexandria database"}, "values": {"r²SCAN_gap_without_the_coupling_eV": 1.54, "r²SCAN_gap_with_the_coupling_eV": 1.46, "valence_top_at": "near k = (0.41, 0.44, −0.03)", "conduction_bottom_at": "near k = (0.04, 0.21, 0.46)", "valence_spin_splitting_meV": 0, "valence_spin_splitting_coefficient_α_eV_Å": 0, "conduction_spin_splitting_meV": 0, "conduction_spin_splitting_coefficient_α_eV_Å": 0}, "ground_state": {"method": "r²SCAN+rVV10", "program": "dft", "energy_above_hull_meV_per_atom": 15, "magnetic_order": "none"}, "notes_on_the_results": {"notes": ["Without the coupling, neither edge is a threefold level that lies clear of the other bands, so no split-off energy is given.", "The remaining notes are on the crystal's structure and ground state.", "Its Ce comes out tetravalent, with no moment, which is doubtful in a compound without N, O, F or Cl: in our tests Ce was trivalent in all 30 such compounds that had a gap and a measured structure, though most of their formulas ask for that. So the real crystal, if it exists, may have moments on Ce, and then a narrower gap or none, whatever the method's usual error."]}, "run_times": {"this_property": ["r²SCAN single point, 2 runs (12 atoms): 13 s (40 k-points) and 21 s (135 k-points) on 4 vCPUs (Intel Xeon).", "r²SCAN single point with band energies, 2 runs (12 atoms, 40 k-points): 14 s (bands at 64 k-points) and 16 s (bands at 77 k-points) on 16 vCPUs (Intel Xeon).", "r²SCAN single point with band energies (12 atoms, 40 k-points, bands at 17 k-points): 19 s on 4 vCPUs (Intel Xeon).", "r²SCAN+SOC single point with band energies (12 atoms, 40 k-points, with a search for the band edges over many further k-points): 19 s on 16 vCPUs (Intel Xeon).", "Together these used 17 vCPU-minutes."]}}